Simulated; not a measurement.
{"formula": "Li4InTaO6", "space_group": "C2", "property": "refractive index and optical absorption", "method": {"name": "r²SCAN by independent particles, moved to HSE06's gap, without excitons, local fields, phonons or spin–orbit coupling", "program": "dft", "known_error": "In our tests on 54 crystals with direct gaps over 1.2 eV, it missed the refractive index measured below the gap by 3% on average, while Abbe numbers were about a quarter too high, and absorption near the edge was often only half the measured."}, "notes": ["The onsets share the error of HSE06's gap. In our tests on 35 oxides of early transition metals to which it gave over 4 eV, HSE06's gap was always wider than the measured one, mostly an edge of absorption, by 1.0 eV on average.", "Coordinates of k are in the reciprocal axes of the conventional cell.", "The remaining notes are on the crystal's structure and ground state.", "In a wide-gap oxide of Ti, V, Nb, Ta, Mo or W, the gap in r²SCAN is typically 0 to 15% below the measured edge of absorption, by our tests."], "values": {"refractive_index_at_long_wavelengths": 1.91, "electronic_permittivity": 3.64, "refractive_index_at_589_nm": 1.94, "refractive_index_at_589_nm_by_polarisation": {"perpendicular to the ab plane": 1.9, "along b": 1.96, "along a": 1.97}, "birefringence_at_long_wavelengths": 0.058, "birefringence_at_589_nm": 0.064, "abbe_number": 38, "onset_of_direct_absorption_at_1_per_μm_eV": 5.78, "onset_above_band_gap_eV": 0.23, "onset_of_direct_absorption_at_10_per_μm_eV": 5.92, "direct_absorption_at_589_nm_per_μm": 0, "efficiency_of_an_ideal_solar_cell_0.5_μm_thick_by_direct_absorption_percent": 0.0}, "structure": {"cell": {"a": 5.314, "b": 9.182, "c": 5.205, "beta": 110.08}, "sites": [["Li", "2a", 0, 0, 0], ["Li", "2a", 0, 0.3103, 0], ["Li", "2a", 0, 0.6444, 0], ["Li", "2b", 0, 0.1534, 0.5], ["In", "2b", 0, 0.8212, 0.5], ["Ta", "2b", 0, 0.4864, 0.5], ["O", "4c", 0.2318, 0.4878, 0.2692], ["O", "4c", 0.2292, 0.6441, 0.7399], ["O", "4c", 0.235, 0.3357, 0.737]], "relaxed_in": "r²SCAN", "starting_structure": "a calculated one from the Open Quantum Materials Database"}, "ground_state": {"method": "r²SCAN", "program": "dft", "energy_above_hull_meV_per_atom": 47, "magnetic_order": "none"}, "notes_on_the_results": {"notes": ["Every transition is moved up by 1.05 eV, which makes the least direct gap 5.76 eV, as in HSE06. The band gap in HSE06 is 5.55 eV, and without phonons nothing is absorbed between the two.", "The transition across r²SCAN's least direct gap, at the zone-boundary point k = (0, 0, 0.5), is weak: its Kane energy 2|p|²/m is 0.42 eV, as a mean over polarisations. The first transition at that point whose mean Kane energy is 1 eV or more lies 0.24 eV higher.", "The polarisations' onsets lie close together: their spread, from where one reaches 1 per μm to where all do, is 0.08 eV.", "Up to 13 eV, the mean ε₂, smoothed by 0.1 eV, has peaks of 4.7 at 6.6 eV, 4.9 at 7.1 eV and 4.2 at 10.9 eV."]}, "run_times": {"this_property": ["HSE06 single point with band energies (12 atoms, 36 k-points, bands at 6 k-points): 21 s on 16 vCPUs (Intel Xeon).", "r²SCAN single point with independent-particle optics (12 atoms, 135 k-points, 72 bands, k·p interpolation between the k-points): 84 s on 4 vCPUs (Intel Xeon).", "r²SCAN single point with independent-particle optics (12 atoms, 135 k-points, 1 k-point for the optics, 26 empty bands): 28 s on 4 vCPUs (Intel Xeon).", "Together these used 13 vCPU-minutes."]}}